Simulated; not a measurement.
{"formula": "AgPtPuO6", "space_group": "P-31c", "property": "orbital make-up of the electronic states", "method": {"name": "r²SCAN, with Löwdin's projections of the states", "program": "our DFT code", "known_error": "In our tests on 61 crystals, our DFT code and VASP agreed within 0.05 eV on a centre and 1 point on a share nine times in ten, but another choice of orbitals often changes a share by 10 to 60% of itself, and typically moves a centre by 0.1 eV, or by 0.3 for an early metal's d and 0.7 for a metal's p."}, "notes": ["Our DFT code projects the states on free atoms' orbitals, made orthogonal by Löwdin's method, and our own script averages over energy, so counts and shares are approximate.", "A shell's centre is the mean energy of the middle 80% of its filled states, over all its element's atoms, and its marks are the means around their 10% and 90% points. Its count includes its share of the bonds, so a formally empty shell has one too.", "What a shell has below the lowest energy that is counted, as in the 2s bands of N, O and F, is left out, so its count can be short.", "Energies are from the valence-band top, and states are counted down to −12 eV. A shell may have gaps between its marks, so its centre is a mean and needn't be a level. Weight in a distant band can pull a mark far out, and the centre too.", "In reality the 5f states of Pu are much changed by spin–orbit coupling and by correlation, which are left out, so their figures are only a rough guide.", "The shares of the highest filled and the lowest empty state are means over any states that are degenerate with them. Those within 0.3 eV can differ, since a flatter band nearby can outweigh that state.", "The rest of the states lies in shells that aren't named, such as most elements' outer s, or in no orbital, as between the atoms. Most metals' empty p shells aren't projected on, so their neighbours' counts and shares take in part of that weight.", "The d shell of Pu is wide enough to take in part of the neighbours' states, so its weight in the filled states can be too high.", "These states are calculated without spin–orbit coupling, which would split Pt 5d, and could mix or swap the make-up of the band edges.", "The remaining notes are on the crystal's structure and ground state.", "A partly filled 5f shell has several states in r²SCAN, and a calculation can end in one that is up to 0.1 eV per atom above the lowest, with another gap and another ranking of the magnetic orders.", "r²SCAN puts the filled 5f levels of plutonium too high and the empty ones too low, so the real gap may be much wider than r²SCAN's, as it was by 1.5 to 2 eV in our tests of three dioxides.", "The ground state's band edges weren't searched for again with spin–orbit coupling, so its gap with that may be too wide. The ground state's two gaps alone don't show whether spin–orbit coupling has inverted the bands.", "r²SCAN can choose the wrong magnetic order, or give one to a crystal that really has none."], "caution": "The crystal's structure or ground state is in some doubt; see the notes after the results.", "values": {"filled_shells": {"Ag 4d": {"electrons_per_atom": 9.7, "centre_eV": -2.19, "lower_mark_eV": -4.3, "upper_mark_eV": -0.7}, "Pt 5d": {"electrons_per_atom": 7.5, "centre_eV": -4.88, "lower_mark_eV": -7.1, "upper_mark_eV": -1.4}, "Pu 6d": {"electrons_per_atom": 1.5, "centre_eV": -5.32, "lower_mark_eV": -7.1, "upper_mark_eV": -2.4}, "Pu 5f": {"electrons_per_atom": 4.8, "centre_eV": -2.83, "lower_mark_eV": -5.1, "upper_mark_eV": -1.1}, "O 2p": {"electrons_per_atom": 4.6, "centre_eV": -4.13, "lower_mark_eV": -6.8, "upper_mark_eV": -1.6}}, "shares_within_0.3_eV_of_the_valence_band_top_percent": {"O 2p": 40, "Ag 4d": 32, "Pu 5f": 14, "Pt 5d": 10, "the rest": 4}, "shares_within_0.3_eV_of_the_conduction_band_bottom_percent": {"Pu 5f": 70, "O 2p": 20, "Pt 5d": 4, "Ag 4d": 2, "the rest": 3}, "shares_of_the_highest_filled_state_percent": {"O 2p": 40, "Ag 4d": 28, "Pu 5f": 20, "Pt 5d": 8, "the rest": 4}, "shares_of_the_lowest_empty_state_percent": {"Pu 5f": 74, "O 2p": 16, "Pt 5d": 4, "Ag 4d": 1, "Pu 6d": 1, "the rest": 3}}, "structure": {"cell": {"a": 5.261, "c": 10.129}, "sites": [["Ag", "2b", 0, 0, 0], ["Pt", "2c", "1/3", "2/3", 0.25], ["Pu", "2d", "2/3", "1/3", 0.25], ["O", "12i", 0.0036, 0.3554, 0.1415]], "relaxed_in": "r²SCAN", "starting_structure": "a calculated one from the Alexandria database"}, "ground_state": {"method": "r²SCAN", "program": "our DFT code", "energy_above_hull_meV_per_atom": 120, "magnetic_order": "antiferromagnetic"}, "notes_on_the_results": {"notes": ["The remaining notes are on the crystal's structure and ground state.", "The ground state's moments on plutonium are the spins alone, without the orbital moments that spin–orbit coupling brings. The real moments on plutonium, and their order, may be quite different, or they may vanish."]}, "run_times": {"this_property": ["Our DFT code, r²SCAN single point with density of states (36 atoms, 72 k-points, 396-point k-mesh for the density of states, spin-polarised): 3.5 min on 16 vCPUs (Intel Xeon)."]}}